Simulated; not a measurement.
{"material": "amorphous Si₆₆Al₃₄ oxynitride with 40% N", "nominal_atomic_percent": {"Al": 13.47, "N": 24.16, "O": 36.24, "Si": 26.14}, "how_its_cells_were_made": "The learned potential PET-MAD-S 1.6 cooled 6 melts of about 98 atoms (starting temperature 3800 to 4100 K) at 83 to 91 K/ps, with its pressure corrected to DFT's, to 45% of their starting temperature, and then to 300 K in a few ps. VASP, in r²SCAN+rVV10 without spin, then relaxed each glass's atoms and volume at 0 K. Springs kept the hot anions from pairing. So fast a quench leaves more disorder than a real glass has, and the composition may really crystallise or unmix.", "cell": "Number 5 of 6. One cell's values scatter about the glass's.", "atoms_in_the_cell": {"Al": 13, "N": 23, "O": 35, "Si": 25}, "structure": {"method": "A learned potential's quench, last relaxed in r²SCAN+rVV10 by our DFT code.", "cubic_cell_side_angstrom": 10.321, "positions_angstrom": {"Al": [[3.36, 3.27, 3.01], [5.49, 9.46, 8.9], [4.92, 6.82, 0.58], [1.23, 6.68, 8.58], [0.86, 3.42, 1.42], [8.24, 7.89, 9.62], [0.21, 0.4, 1.26], [7.42, 1.23, 2.73], [7.86, 10.29, 0.43], [2.44, 8.66, 4.16], [4.15, 5.49, 7.63], [1.56, 5.44, 5.97], [7.05, 9.86, 5.56]], "N": [[7.03, 2.91, 2.15], [8.5, 6.71, 0.65], [6.05, 7.57, 1.79], [0.64, 8.39, 4.6], [7.19, 5.31, 2.72], [5.39, 5.0, 0.54], [9.63, 4.27, 1.73], [2.24, 1.97, 7.73], [0.67, 5.73, 10.06], [6.46, 8.7, 4.31], [0.68, 6.8, 6.85], [7.55, 1.01, 4.59], [8.58, 3.67, 4.42], [9.79, 2.88, 8.71], [7.24, 6.35, 5.69], [2.41, 2.58, 4.54], [8.6, 7.5, 3.25], [1.57, 8.34, 9.29], [5.94, 8.73, 7.08], [4.39, 1.97, 6.53], [2.29, 4.62, 1.83], [5.83, 6.14, 8.35], [0.8, 0.71, 9.81]], "O": [[2.78, 9.74, 0.93], [2.23, 0.08, 3.43], [2.84, 7.29, 3.15], [1.05, 1.83, 2.16], [8.22, 7.32, 8.03], [6.93, 9.06, 9.82], [3.2, 4.51, 6.39], [7.7, 1.35, 9.83], [4.43, 8.32, 9.82], [3.72, 1.8, 2.06], [2.81, 5.48, 8.87], [4.45, 9.58, 2.8], [6.2, 3.94, 5.88], [9.4, 2.03, 6.42], [0.49, 6.65, 2.26], [1.72, 3.28, 10.15], [8.89, 0.78, 1.7], [3.06, 6.81, 0.66], [3.73, 9.01, 5.18], [8.61, 4.51, 6.9], [0.12, 9.45, 7.36], [4.75, 4.22, 3.12], [1.53, 5.32, 4.27], [3.48, 9.69, 7.55], [8.62, 8.61, 5.74], [9.35, 9.25, 9.85], [3.72, 7.04, 6.89], [10.2, 1.25, 4.26], [6.68, 10.17, 1.9], [4.82, 0.78, 9.0], [7.49, 4.0, 9.45], [0.89, 3.92, 6.56], [0.31, 9.16, 2.02], [5.08, 3.82, 8.29], [7.08, 2.21, 7.6]], "Si": [[6.81, 7.07, 7.29], [0.43, 9.57, 8.98], [8.87, 1.99, 4.92], [10.31, 8.25, 6.2], [5.72, 2.88, 7.03], [7.71, 7.63, 4.68], [2.84, 8.39, 0.02], [2.24, 5.14, 0.09], [5.92, 8.95, 2.74], [7.64, 4.65, 5.59], [1.94, 6.0, 2.9], [5.96, 4.27, 2.06], [8.06, 2.56, 8.93], [2.82, 2.86, 6.25], [4.21, 8.54, 6.6], [8.27, 3.98, 2.73], [1.38, 1.49, 3.8], [3.72, 0.99, 7.81], [9.87, 5.8, 0.96], [7.54, 6.79, 2.04], [10.19, 8.08, 3.1], [6.07, 4.74, 9.33], [9.79, 3.43, 7.11], [3.39, 0.26, 2.18], [1.05, 2.18, 9.02]]}}, "density": {"method": "The volume that VASP's r²SCAN+rVV10 gave after the learned potential's quench.", "known_error": "It was 4% from the measured density (root mean square) in 45 oxide glasses and dense films.", "g_per_cm3": 2.92}, "thermal_conductivity": {"method": "Calculated by the harmonic theory of Allen and Feldman, in r²SCAN+rVV10 without spin, by our plane-wave PAW DFT code. That relaxed the cell's atoms again at its volume, to 0.003 eV/Å, and found its force constants by perturbation theory, at 500 eV and Γ. They were interpolated to 4×4×4 wavevectors, with the long-ranged forces of the Born charges. A mode's diffusivity sums its couplings to the others by the heat flux, and we gave that sum's delta function a Gaussian's standard deviation of 1.7 meV, which is four spacings of the lower half of the modes. The modes have Bose–Einstein statistics, and the structure is frozen at every temperature. Anharmonicity, the long free paths of sound waves, any electrons' heat and a film's interfaces are left out.", "known_error": "It usually reads low, and it failed its check on films. For about 55 bulk oxide glasses at room temperature, it gave a median 0.8 of the measured value, and 0.65 to 1.1 for eight in ten. About a quarter of those were measured as diffusivities, which we multiplied by our own heat capacities. For 19 oxide and nitride films the median was 0.8 too, but that range was 0.5 to 1.6, and it predicted the changes between one laboratory's films no better than assuming none. In–Zn and In–Ga–Zn oxides read 0.45 to 0.75, and no oxide of Hf or Zr could be checked. Other temperatures are nearly unchecked, and the cold values can be much lower still, as Si₃N₄'s was at 100 K.", "at_300_k_w_per_m_k": 1.23, "along_x_y_and_z_at_300_k_w_per_m_k": [1.18, 1.26, 1.25], "by_temperature_w_per_m_k": {"100 K": 0.482, "150 K": 0.753, "200 K": 0.96, "250 K": 1.11, "300 K": 1.23, "400 K": 1.39, "500 K": 1.48, "600 K": 1.54}}, "dielectric_response": {"method": "Perturbation theory in r²SCAN+rVV10 by our DFT code, on a shifted 2×2×2 mesh, with the ions' part from the harmonic modes at Γ. One soft mode can dominate that part in a cell.", "known_error": "These weren't themselves checked against measurements. In 356 oxide cells both constants were a median 2% above those of a method in VASP, whose static constant erred by about 25% against measured oxides. That one was 1.6 to 1.8 times too high for five of nine films with much La or Zr, and only 0.4 to 0.6 of the four highest measured constants, those of Nb₂O₅, SrTa₂O₆, LaLuO₃ and a bismuth borate.", "electronic_dielectric_constant": 3.18, "static_dielectric_constant": 8.4, "mean_born_charges_e": {"Al": 2.82, "N": -2.21, "O": -1.89, "Si": 3.22}}, "run_times": ["r²SCAN+rVV10 relaxation, perturbation theory with a field and Allen–Feldman sums in our DFT code (96 atoms): 323 s on 16 vCPUs (AMD EPYC)."]}